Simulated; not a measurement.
{"material": "amorphous SiO₂/largely crystalline HfO₂ with an oxide layer of 75% Mg and 25% Sc", "family": "dipole layers between amorphous silica and largely crystalline hafnia", "design": {"dopant": "Mg", "codopant": "Sc", "share": 25}, "added_cations_1e14_per_cm2": {"Mg": 5.44, "Sc": 1.81}, "method": "Learned potentials made this structure. NEP89 quenched the two films, and PET-MAD relaxed them, and then, with every mass set to 25 u, melted the middle of the stack at 5000 K, held it at 3200 K for 4.5 ps, cooled it to 1400 K in 9 ps and then to 100 K, and relaxed it. r²SCAN at 500 eV (PAW, Γ point, dipole correction) then relaxed it for up to 12 steps, towards 0.12 eV/Å. Atoms tagged 0 stayed where the potentials put them, and those tagged 2 moved as one body. The undoped stacks' and crystalline oxides' values were calculated beforehand in the DFT code, with the same PAW files. A threshold shift is the vacuum step of a blank, which is the same stack with a layer of HfO₂, less this stack's.", "check_against_measurements": "This method missed its check: for six elements, differences between mean shifts were 0.32 V off, where 0.25 was allowed and predicting no change gives 0.44. That supports a large change's direction, and not its size. The other quantities are unchecked. Measured with Sc alone, in other stacks: −0.05 V for a whole film of its oxide, with fixed charge taken out (Adachi et al., ECS Transactions 11(4), 157, 2007).", "limits": "There is no silicon channel, gate metal or fixed charge, and the layer was put at the interface by hand. The potentials have no explicit long-range electrostatics. PET-MAD's energies favour large dipoles more than r²SCAN's do, so it probably exaggerates differences between layers. The slab's free faces can set its gap. The melt's height is fixed by an assumed volume for each oxide, which the added thickness mostly repeats.", "note": "This is one small glass. Its step scatters from glass to glass by 0.6 to 1.2 V, depending on the layer, so only the mean of many is a prediction. A state's shares are as the DFT code divides it among the atoms, and another division would give other shares.", "zero_of_the_shifts": "The blank only adds HfO₂ to HfO₂, which should shift nothing, yet its vacuum step lies 0.26 ± 0.05 V from that of the stack with no layer, for an unknown cause. So the zero of these shifts is unsure by about that much, and those from the blank were mostly more negative than the measured ones.", "threshold_shift_of_all_cells_V": {"mean": -0.385, "standard_error": 0.079, "cells": 128, "mean_from_the_stack_with_no_layer": -0.121}, "r2SCAN": {"vacuum_step_hafnia_less_silica_eV": -1.552, "slab_gap_eV": 3.868, "highest_filled_state_shares": {"Si": 0.04, "O": 0.94, "Hf": 0.0, "Mg": 0.01, "Sc": 0.01}, "lowest_empty_state_shares": {"Si": 0.0, "O": 0.39, "Hf": 0.6, "Mg": 0.0, "Sc": 0.01}, "threshold_shift_V": -0.54, "largest_force_left_eV_per_angstrom": 0.072, "dopants": {"Mg": {"effective_coordination_number": 4.05, "oxygen_bond_angstrom": 2.01, "share_of_its_oxygens_on_Si": 0.67, "share_of_its_oxygens_on_Hf": 0.38}, "Sc": {"effective_coordination_number": 3.56, "oxygen_bond_angstrom": 1.983, "share_of_its_oxygens_on_Si": 0.5, "share_of_its_oxygens_on_Hf": 0.62}}, "Si_O_Si_bridges": 39, "oxygens_on_one_Si": 18, "O_O_bonds": 0}, "structure_from_the_learned_potentials": {"cell_angstrom": [10.5, 10.5, 28.0], "elements": "Si O Si Si Si O O O O Si O O Si O O O O O Si O O Si O O Si Si O Si O Si O O O O Si O O Si O Si O O O Si Si O Si Si Si O Si O O O Si O O O O O O O O Si O O O O O Si O O O Hf Hf Hf Hf Hf Hf O Hf O Hf O O O O O Hf Hf O O O O Hf O O O Hf O O O O O Hf O O O O Hf Hf Hf Hf O O O O O O O O Hf O Hf O O O Hf O O O O Hf O O O O Hf O Hf O O Hf O Mg Mg Mg O Sc Sc O Mg Mg O O O O O Mg O O", "tags": "11110110001110111110001100100110001001000111100100111100011001000011011112122121111121212221122221111212121121221211221111211221112211222222122211111111111111111", "positions_angstrom": [[1.978, 8.772, 11.931], [10.124, 4.535, 13.152], [9.384, 8.281, 11.915], [2.246, 7.183, 9.401], [8.864, 7.868, 6.277], [2.3, 4.325, 11.864], [8.742, 2.856, 15.453], [5.533, 2.681, 6.614], [7.373, 4.471, 5.974], [2.384, 2.802, 8.83], [2.952, 1.963, 12.962], [9.471, 4.367, 10.139], [5.869, 4.425, 11.494], [10.433, 10.126, 8.505], [1.32, 6.058, 9.947], [8.566, 1.33, 9.695], [8.938, 7.978, 10.393], [3.31, 1.754, 9.628], [7.722, 7.581, 9.321], [9.747, 3.645, 5.326], [7.304, 3.575, 8.418], [9.928, 2.061, 5.706], [6.078, 5.723, 12.447], [2.695, 8.289, 10.546], [4.35, 5.27, 8.734], [6.373, 3.944, 7.125], [8.875, 9.753, 12.423], [0.784, 9.171, 7.493], [3.167, 4.187, 8.615], [2.121, 4.747, 15.256], [0.298, 2.086, 12.362], [6.188, 0.344, 5.596], [8.029, 0.079, 7.441], [1.421, 7.861, 8.179], [1.476, 1.148, 12.852], [2.064, 2.247, 7.367], [4.922, 0.519, 7.948], [7.291, 1.904, 10.58], [10.311, 8.581, 6.356], [8.949, 4.845, 6.107], [3.718, 6.763, 8.814], [4.946, 7.744, 14.883], [8.746, 7.266, 13.038], [8.382, 4.637, 9.055], [4.668, 0.906, 9.497], [1.906, 10.106, 6.81], [2.13, 1.106, 6.233], [7.348, 10.133, 12.845], [5.07, 1.144, 6.448], [5.334, 5.141, 7.466], [3.295, 3.618, 12.806], [7.026, 0.148, 14.33], [5.921, 1.872, 9.758], [7.556, 5.962, 9.372], [7.746, 10.481, 5.835], [3.649, 1.097, 5.65], [9.071, 6.394, 5.602], [5.14, 4.906, 10.122], [7.2, 3.447, 11.204], [9.815, 1.931, 7.335], [0.899, 1.515, 5.235], [4.59, 10.413, 10.77], [9.45, 4.824, 7.664], [9.256, 0.728, 8.273], [8.181, 7.773, 7.762], [7.981, 8.925, 5.395], [6.271, 5.587, 16.914], [6.934, 0.921, 11.888], [8.751, 1.072, 5.118], [3.707, 8.776, 14.477], [6.38, 8.299, 9.668], [1.042, 3.075, 9.585], [0.408, 8.622, 17.815], [7.039, 9.048, 22.453], [5.737, 7.682, 16.991], [8.789, 6.464, 21.354], [5.286, 1.212, 21.351], [3.532, 5.412, 18.633], [5.287, 6.462, 21.355], [10.388, 6.149, 17.044], [6.75, 4.903, 18.798], [3.628, 1.552, 16.79], [8.936, 2.033, 17.288], [1.332, 6.149, 14.892], [1.786, 10.343, 22.822], [1.183, 3.401, 15.391], [0.042, 5.055, 20.875], [4.306, 10.315, 14.289], [0.038, 9.051, 22.454], [1.787, 6.462, 21.358], [0.034, 10.305, 20.87], [1.879, 0.967, 19.191], [2.244, 3.73, 18.75], [3.536, 10.3, 20.867], [0.038, 3.798, 22.456], [7.039, 2.325, 21.064], [1.785, 2.649, 22.879], [9.971, 3.239, 18.415], [6.792, 7.071, 13.862], [7.397, 7.7, 15.717], [7.774, 5.37, 14.557], [8.789, 7.9, 22.881], [1.109, 0.756, 14.373], [5.287, 10.341, 22.824], [6.78, 10.301, 18.641], [0.039, 7.581, 21.063], [0.143, 0.904, 17.013], [8.707, 5.936, 19.095], [8.786, 10.341, 22.828], [3.586, 2.207, 18.679], [8.789, 1.213, 21.353], [3.538, 9.048, 22.452], [0.276, 10.358, 18.734], [1.787, 7.902, 22.882], [5.728, 2.618, 15.167], [5.283, 1.08, 19.253], [7.04, 10.298, 20.868], [3.537, 7.574, 21.066], [3.696, 7.281, 17.533], [8.823, 0.622, 19.045], [3.364, 4.32, 14.292], [5.626, 0.699, 15.688], [0.037, 2.333, 21.061], [7.014, 3.965, 15.723], [7.274, 8.388, 18.276], [7.038, 7.575, 21.064], [8.784, 5.091, 22.825], [1.772, 7.289, 16.802], [6.412, 8.786, 12.592], [0.502, 8.137, 12.126], [5.288, 2.649, 22.878], [3.534, 5.048, 20.872], [0.14, 5.004, 18.716], [4.907, 3.82, 18.714], [7.035, 5.049, 20.87], [3.537, 2.326, 21.064], [5.286, 5.09, 22.828], [3.536, 3.797, 22.455], [8.789, 2.649, 22.881], [1.785, 1.214, 21.35], [5.357, 6.356, 19.241], [5.288, 7.9, 22.878], [7.038, 3.797, 22.453], [1.787, 5.092, 22.834], [4.662, 1.025, 12.448], [0.445, 3.854, 11.417], [10.14, 2.839, 14.072], [2.669, 5.233, 16.707], [9.802, 5.928, 14.247], [1.767, 1.544, 15.996], [2.485, 8.683, 15.532], [5.073, 8.549, 10.964], [8.886, 7.41, 17.553], [1.743, 6.329, 19.154], [7.249, 0.862, 17.007], [5.362, 9.695, 17.125], [1.828, 10.371, 11.931], [4.851, 3.348, 12.274], [0.483, 4.771, 8.913], [7.449, 3.435, 17.653], [3.154, 8.345, 12.984]]}, "structure_after_r2SCAN": {"cell_angstrom": [10.5, 10.5, 28.0], "elements": "Si O Si Si Si O O O O Si O O Si O O O O O Si O O Si O O Si Si O Si O Si O O O O Si O O Si O Si O O O Si Si O Si Si Si O Si O O O Si O O O O O O O O Si O O O O O Si O O O Hf Hf Hf Hf Hf Hf O Hf O Hf O O O O O Hf Hf O O O O Hf O O O Hf O O O O O Hf O O O O Hf Hf Hf Hf O O O O O O O O Hf O Hf O O O Hf O O O O Hf O O O O Hf O Hf O O Hf O Mg Mg Mg O Sc Sc O Mg Mg O O O O O Mg O O", "tags": "11110110001110111110001100100110001001000111100100111100011001000011011112122121111121212221122221111212121121221211221111211221112211222222122211111111111111111", "positions_angstrom": [[2.018, 8.696, 11.879], [10.213, 4.427, 13.091], [9.433, 8.214, 11.861], [2.245, 7.165, 9.379], [8.864, 7.868, 6.277], [2.368, 4.202, 11.744], [8.808, 2.594, 15.275], [5.533, 2.681, 6.614], [7.373, 4.471, 5.974], [2.384, 2.802, 8.83], [3.017, 1.847, 12.891], [9.485, 4.37, 10.133], [5.904, 4.337, 11.43], [10.433, 10.126, 8.505], [1.329, 6.047, 9.954], [8.593, 1.307, 9.695], [8.966, 7.956, 10.344], [3.317, 1.759, 9.634], [7.726, 7.562, 9.304], [9.747, 3.645, 5.326], [7.304, 3.575, 8.418], [9.928, 2.061, 5.706], [6.108, 5.616, 12.394], [2.749, 8.256, 10.5], [4.35, 5.27, 8.734], [6.373, 3.944, 7.125], [8.939, 9.68, 12.394], [0.784, 9.171, 7.493], [3.167, 4.187, 8.615], [2.17, 4.551, 15.112], [0.382, 1.99, 12.256], [6.188, 0.344, 5.596], [8.029, 0.079, 7.441], [1.421, 7.861, 8.179], [1.549, 1.04, 12.74], [2.064, 2.247, 7.367], [4.922, 0.519, 7.948], [7.313, 1.85, 10.568], [10.311, 8.581, 6.356], [8.949, 4.845, 6.107], [3.718, 6.763, 8.814], [5.012, 7.567, 14.766], [8.813, 7.17, 12.962], [8.393, 4.628, 9.05], [4.668, 0.899, 9.495], [1.906, 10.106, 6.81], [2.13, 1.106, 6.233], [7.396, 10.02, 12.779], [5.07, 1.144, 6.448], [5.334, 5.141, 7.466], [3.354, 3.492, 12.689], [7.067, -0.029, 14.274], [5.939, 1.844, 9.76], [7.562, 5.947, 9.379], [7.746, 10.481, 5.835], [3.649, 1.097, 5.65], [9.071, 6.394, 5.602], [5.16, 4.866, 10.094], [7.252, 3.39, 11.181], [9.815, 1.931, 7.335], [0.899, 1.515, 5.235], [4.612, 10.39, 10.754], [9.45, 4.824, 7.664], [9.256, 0.728, 8.273], [8.181, 7.773, 7.762], [7.981, 8.925, 5.395], [6.345, 5.313, 16.751], [6.978, 0.845, 11.866], [8.751, 1.072, 5.118], [3.768, 8.608, 14.407], [6.38, 8.273, 9.638], [1.02, 3.063, 9.542], [0.471, 8.316, 17.677], [7.127, 8.646, 22.274], [5.81, 7.408, 16.862], [8.877, 6.061, 21.176], [5.374, 0.81, 21.173], [3.617, 5.078, 18.459], [5.375, 6.059, 21.177], [10.435, 5.847, 16.855], [6.834, 4.58, 18.615], [3.719, 1.266, 16.638], [9.002, 1.739, 17.085], [1.429, 5.983, 14.772], [1.874, 9.94, 22.644], [1.261, 3.189, 15.227], [0.13, 4.653, 20.696], [4.356, 10.142, 14.216], [0.126, 8.648, 22.275], [1.875, 6.06, 21.18], [0.122, 9.902, 20.691], [1.974, 0.616, 19.017], [2.332, 3.384, 18.552], [3.624, 9.897, 20.689], [0.126, 3.396, 22.277], [7.127, 1.923, 20.885], [1.873, 2.246, 22.701], [10.047, 2.933, 18.221], [6.871, 6.937, 13.747], [7.49, 7.458, 15.618], [7.86, 5.192, 14.415], [8.877, 7.497, 22.702], [1.185, 0.552, 14.232], [5.375, 9.938, 22.646], [6.878, 9.981, 18.492], [0.127, 7.178, 20.885], [0.221, 0.617, 16.838], [8.795, 5.606, 18.935], [8.874, 9.939, 22.65], [3.679, 1.881, 18.542], [8.877, 0.81, 21.175], [3.626, 8.646, 22.274], [0.348, 10.063, 18.55], [1.875, 7.5, 22.704], [5.783, 2.4, 15.012], [5.366, 0.736, 19.091], [7.128, 9.896, 20.69], [3.625, 7.172, 20.888], [3.785, 6.974, 17.399], [8.911, 0.315, 18.885], [3.436, 4.185, 14.17], [5.651, 0.505, 15.631], [0.125, 1.93, 20.882], [7.099, 3.739, 15.522], [7.344, 8.064, 18.163], [7.126, 7.173, 20.886], [8.872, 4.688, 22.647], [1.866, 7.032, 16.682], [6.475, 8.677, 12.498], [0.545, 8.066, 12.073], [5.376, 2.246, 22.699], [3.622, 4.645, 20.694], [0.215, 4.69, 18.524], [5.001, 3.482, 18.536], [7.123, 4.647, 20.691], [3.625, 1.923, 20.886], [5.374, 4.687, 22.649], [3.624, 3.394, 22.277], [8.877, 2.247, 22.703], [1.873, 0.812, 21.171], [5.434, 6.008, 19.08], [5.376, 7.497, 22.7], [7.126, 3.394, 22.275], [1.875, 4.689, 22.656], [4.777, 0.956, 12.449], [0.49, 3.791, 11.355], [10.205, 2.707, 13.942], [2.706, 4.968, 16.581], [9.863, 5.815, 14.181], [1.845, 1.324, 15.854], [2.58, 8.501, 15.499], [5.063, 8.519, 10.91], [8.95, 7.111, 17.41], [1.823, 5.989, 18.991], [7.307, 0.605, 16.891], [5.451, 9.409, 17.006], [1.886, 10.287, 11.799], [4.91, 3.233, 12.185], [0.489, 4.779, 8.889], [7.542, 3.164, 17.44], [3.168, 8.219, 12.929]]}, "run_times": ["melt and quench of 2 cells with the learned potential PET-MAD, 64 runs (161 atoms): 1,972 to 5,791 s each on 4 vCPUs (AMD EPYC, Intel Xeon).", "r²SCAN relaxation, 128 runs (161 atoms): 85 to 767 s each on 16 vCPUs (AMD EPYC, Intel Xeon).", "HSE06 single point, 4 runs (161 atoms): 411 to 1,130 s each on 16 vCPUs (AMD EPYC, Intel Xeon)."]}